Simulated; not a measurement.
{"formula": "La2YNi4Ga2", "space_group": "C2/m", "property": "orbital make-up of the electronic states", "method": {"name": "r²SCAN, with Löwdin's projections of the states", "program": "our DFT code", "known_error": "In our tests on 61 crystals, our DFT code and VASP agreed within 0.05 eV on a centre and 1 point on a share nine times in ten, but another choice of orbitals often changes a share by 10 to 60% of itself, and typically moves a centre by 0.1 eV, or by 0.3 for an early metal's d and 0.7 for a metal's p."}, "notes": ["Our DFT code projects the states on free atoms' orbitals, made orthogonal by Löwdin's method, and our own script averages over energy, so counts and shares are approximate.", "A shell's centre is the mean energy of the middle 80% of its filled states, over all its element's atoms, and its marks are the means around their 10% and 90% points. Its count includes its share of the bonds, so a formally empty shell has one too.", "Energies are from the Fermi level, and states are counted down to −12 eV, or −17 for La 5d, Y 4d, Ga 4s and Ga 4p. A shell may have gaps between its marks, so its centre is a mean and needn't be a level. Weight in a distant band can pull a mark far out, and the centre too.", "Densities of states are of both spins, and are converged to about 5%, except beside narrow peaks and in dips. Those at the Fermi level are averaged over about 0.1 eV, so beside a steep edge they take in its tail.", "The rest of the states lies in shells that aren't named, such as most elements' outer s, or in no orbital, as between the atoms. Most metals' empty p shells aren't projected on, so their neighbours' counts and shares take in part of that weight.", "The d shells of La and Y are wide enough to take in part of the neighbours' states, so their weight in the filled states and at the Fermi level can be too high.", "The f shell of La is empty in the free atom, so its count is mixed in from other states, and its weight in the filled states and at the Fermi level depends much on the projection."], "structure": {"cell": {"a": 9.918, "b": 4.183, "c": 8.299, "beta": 98.84}, "sites": [["La", "4i", 0.3771, 0, 0.6231], ["Y", "2a", 0, 0, 0], ["Ni", "4i", 0.0837, 0, 0.6461], ["Ni", "4i", 0.2627, 0, 0.9145], ["Ga", "4i", 0.3209, 0, 0.2055]], "relaxed_in": "r²SCAN", "starting_structure": "a calculated one from the Open Quantum Materials Database"}, "values": {"filled_shells": {"La 5d": {"electrons_per_atom": 2.4, "centre_eV": -2.18, "lower_mark_eV": -5.3, "upper_mark_eV": -0.4}, "La 4f": {"electrons_per_atom": 0.2, "centre_eV": -1.6, "lower_mark_eV": -3.2, "upper_mark_eV": -0.3}, "Y 4d": {"electrons_per_atom": 1.9, "centre_eV": -2.33, "lower_mark_eV": -6.0, "upper_mark_eV": -0.4}, "Ni 3d": {"electrons_per_atom": 8.9, "centre_eV": -1.94, "lower_mark_eV": -3.0, "upper_mark_eV": -1.0}, "Ga 4s": {"electrons_per_atom": 1.2, "centre_eV": -7.01, "lower_mark_eV": -8.3, "upper_mark_eV": -3.3}, "Ga 4p": {"electrons_per_atom": 2.5, "centre_eV": -2.75, "lower_mark_eV": -4.8, "upper_mark_eV": -0.5}}, "states_at_the_fermi_level_per_eV_per_atom": 0.61, "mean_states_per_eV_per_atom_in_ranges_from_the_fermi_level": {"−1.5 to 0 eV": 1.02, "−0.3 to 0 eV": 0.63, "0 to 0.3 eV": 0.68, "0 to 1.5 eV": 0.74}, "shares_at_the_fermi_level_percent": {"Ni 3d": 34, "La 5d": 24, "Ga 4p": 17, "Y 4d": 10, "La 4f": 3, "Ga 4s": 1, "the rest": 10}, "states_at_the_fermi_level_per_eV_per_atom_of_its_element": {"La 5d": 0.66, "La 4f": 0.072, "Y 4d": 0.55, "Ni 3d": 0.47, "Ga 4s": 0.03, "Ga 4p": 0.47}}, "ground_state": {"method": "r²SCAN", "program": "our DFT code", "energy_above_hull_meV_per_atom": 45, "magnetic_order": "none"}, "notes_on_the_results": {"notes": ["Within 1.5 eV of the Fermi level the density of states, per eV and atom and averaged over about 0.1 eV, is highest (2.06) at −1.30 eV. It stays above half of that from −2.98 to −1.07 eV, which reaches beyond those 1.5 eV. Within 1.5 eV of the Fermi level it is lowest (0.58) at +0.75 eV."]}, "run_times": {"this_property": ["Our DFT code, r²SCAN single point with density of states (9 atoms, 405 k-points, 2,312-point k-mesh for the density of states): 53 s on 16 vCPUs (AMD EPYC)."]}}